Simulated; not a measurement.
{"formula": "Dy(IO3)3", "space_group": "P2_1/c", "property": "point defect", "of": {"defect": "Co on Dy's site"}, "method": {"name": "r²SCAN supercell at one k-point, searched from several starting structures in PBEsol, corrected for its size, and set against HSE06's band edges", "program": "VASP 6.6.1, with our DFT code for the band edges and the permittivity, and pydefect 0.10.1 for the correction", "known_error": "Twenty-nine levels of Ti to Cu, nearly all in tetrahedral semiconductors, were 0.2 eV from measured ones on average, but both in gaps of over 3.5 eV were 0.8 too high; formation energies were 0.5 eV off for Schottky and Frenkel pairs, nearly all in halides, and a like calculation of neutral oxygen vacancies was 0.8 eV off."}, "notes": ["Charges from +4 to −4 were calculated, in a supercell of 104 atoms whose images lie 11.1 Å apart. There, at one mean-value k-point, away from Γ, VASP relaxed 56 defect structures with PBEsol, and then, with r²SCAN, the best at each charge that the defect held. A relaxation stops, often at its first step in the second functional, once it is predicted to gain under 4 meV more in the first or 8 meV in the second, and that gain is counted. One that runs out of steps may have up to 50 meV left. The size correction (after Kumagai and Oba) uses a static permittivity of 8.3 to 9.8 by axis.", "An electron that might trap itself beside it wasn't sought. Only the nearest neighbours are listed, so longer bonds may be left out.", "The remaining notes are on the crystal's structure and ground state.", "Dy is calculated as trivalent, with its 4f electrons held in the core, so their moment and levels are left out. Its PAW file is pslibrary's, regenerated with an added f projector that was set by agreement with VASP.", "The gap in r²SCAN is usually too narrow, but the 4f levels that are left out, above all Pr's and Tb's, can really lie inside a wide gap, and make the real one narrower still.", "The ground state's values with spin–orbit coupling are our DFT code's without it, plus the changes that VASP finds in r²SCAN, since our DFT code can't add it with our PAW files that hold 4f electrons in the core."], "caution": "Some of these results are doubtful; see the notes after them.", "values": {"stable_charges": null, "transition_levels": null, "formation_energy_with_fermi_level_at_valence_band_top_eV": null, "formation_energy_with_fermi_level_in_mid_gap_eV": null}, "structure": {"cell": {"a": 7.072, "b": 8.544, "c": 13.354, "beta": 99.3}, "sites": [["Dy", "4e", 0.17, 0.2426, 0.1452], ["I", "4e", 0.1641, 0.704, 0.1107], ["I", "4e", 0.2683, 0.025, 0.8894], ["I", "4e", 0.3298, 0.5448, 0.8558], ["O", "4e", 0.0206, 0.5268, 0.3893], ["O", "4e", 0.0313, 0.167, 0.4915], ["O", "4e", 0.1503, 0.6971, 0.8233], ["O", "4e", 0.1489, 0.5236, 0.1807], ["O", "4e", 0.2217, 0.2119, 0.8234], ["O", "4e", 0.3221, 0.0847, 0.0201], ["O", "4e", 0.3369, 0.0307, 0.2296], ["O", "4e", 0.3664, 0.6633, 0.0474], ["O", "4e", 0.4675, 0.1716, 0.6399]], "relaxed_in": "r²SCAN", "starting_structure": "a calculated one from the Materials Project"}, "ground_state": {"method": "r²SCAN", "program": "our DFT code", "energy_above_hull_meV_per_atom": 0, "magnetic_order_without_4f_moments": "none"}, "notes_on_the_results": {"notes": ["The band edges are HSE06's, by our DFT code, 4.9 eV apart. Aligned by the mean electrostatic potential, HSE06's valence-band top lies 0.59 eV below r²SCAN's, and its conduction-band bottom 0.37 eV above r²SCAN's, whose gap is 3.94 eV with the supercell's settings. These values leave out spin–orbit coupling, which narrows the ground state's gap by 0.05 eV. The 4f electrons of Dy are held in the core, so any band edge, level or trapping that they would bring is left out. Unless it is said below, a deep level stays put while those edges move, so its depth changes by that edge's shift.", "The defect's levels aren't settled, since at a charge of −4 a run didn't finish or didn't settle, and at a charge of −2 the whole cell rearranged. Started from the same rearrangement, the perfect supercell gains nothing that matters in PBEsol, so the rearrangement is the defect's own, and reaches too far for this cell.", "The study goes on without counting those runs of the defect, so none of the numbers below is settled. As the Fermi level rises through the gap, the defect's charge goes from +4 to +3, then 0, then −1, then −4. (+4/+3) lies 0.22 eV above the valence-band top and 4.68 eV below the conduction-band bottom. (+3/0) lies 0.86 eV above the valence-band top and 4.04 eV below the conduction-band bottom. It takes more than one electron at once (negative U), and there the charge +2 lies 0.38 eV higher and +1 lies 0.29 eV higher. (0/−1) lies 2.00 eV above the valence-band top and 2.90 eV below the conduction-band bottom. (−1/−4) lies 4.20 eV above the valence-band top and 0.70 eV below the conduction-band bottom. It takes more than one electron at once (negative U), and there the charge −2 lies 0.56 eV higher and −3 lies 0.25 eV higher.", "At a charge of 0, with four unpaired electrons and 78% of the atoms' spin on one Co, it has 5 O at 1.86 to 2.05 Å, where Dy had 8 O at 2.24 to 2.52 Å (of which 3 O are now 3.06 to 3.46 Å away), and lies 0.8 Å off the site. At a charge of −1, with three unpaired electrons and 92% of the atoms' spin on one Co, it has 5 O at 2.00 to 2.10 Å, where Dy had 8 O at 2.24 to 2.52 Å (of which 3 O are now 3.15 to 3.57 Å away), and lies 0.7 Å off the site. At a charge of +3, with five unpaired electrons and 64% of the atoms' spin on one Co, it has 6 O at 1.90 to 2.03 Å, where Dy had 8 O at 2.24 to 2.52 Å (of which 2 O are now 2.90 to 3.58 Å away), and lies 0.7 Å off the site, and 2 O atoms have moved 2.1 to 2.4 Å off their sites, and two O have formed a bond of 1.29 Å. At a charge of +4, with two unpaired electrons and 73% of the atoms' spin on two O, it has 6 O at 1.89 to 1.94 Å, where Dy had 8 O at 2.24 to 2.52 Å (of which 2 O are now 2.82 to 3.66 Å away), and lies 0.9 Å off the site, and 2 O atoms have moved 1.8 to 2.3 Å towards the defect's site, and two O have formed a bond of 1.24 Å. At a charge of −4, with four unpaired electrons and 76% of the atoms' spin on one Co, it has 6 O at 1.77 to 2.19 Å, where Dy had 8 O at 2.24 to 2.52 Å (of which 2 O are now 3.20 to 3.51 Å away), and lies 0.7 Å off the site, and one O atom has moved 1.3 Å off its site.", "Formation energy, not settled: 2.31 eV with the Fermi level in mid-gap (−0.04 eV at the valence-band top and −2.26 eV at the conduction-band bottom), with chemical potentials, counted from the elements at 0 K, of −3.22 eV for Co and −10.07 eV for Dy, in equilibrium with I₂ gas at 1000 K and 1 bar, solid DyO(IO₃) (structure by analogy) and solid Co₂O₃ (structure by analogy). By these energies the crystal can't form from I₂ and O₂ at 1000 K and 1 bar (−1.06 eV for I and −1.10 eV for O), so the growth that needs the least of those gases is taken, whether or not it is the best. Where the energy is below zero, the defect would form until it had moved the Fermi level. The competing phases have Dy only as trivalent, so a real phase with another valence could raise the defect's least cost.", "At a charge of 0 the defect can capture an electron from the conduction-band bottom, which frees 2.90 eV. Its luminescence isn't settled, since its levels aren't, so these numbers are only for information. The atoms then move, by 7.7 amu^½ Å in mass-weighted distance, and give 0.67 eV to phonons, so the emission peaks at 2.23 eV. Of that relaxation, 0.26 eV is the correction for the cell's size, mostly for the ions' polarisation beyond it. The motion and its forces are only those within the cell. By the forces that set off that motion, the phonons' mean energy is 78 meV, and so the Huang–Rhys factor is 8.7. That makes the band 0.54 eV wide at half its height in the cold, and 0.57 eV at 300 K. The two states' parabolas cross 1.9 eV up, which is the classical barrier to capture without light. Any error in HSE06's gap passes into these energies.", "At a charge of 0, −2, −3 and −4 at least one starting structure didn't settle, or rearranged the whole cell, and is left out. Where Co has a partly filled d or f shell, its levels are less sure, since r²SCAN misplaces such a shell. The spin isn't settled, since with four unpaired electrons the charge of +4 lies only about 0.07 eV higher than with two; and with three unpaired electrons the charge of +3 lies only about 0.07 eV higher than with five. That near the valence-band top, and at so high a charge, (+4/+3) may not lie in the gap at all, given the error of the correction for the cell's size.", "Another form of this crystal is 5 meV per atom lower, so this one may be unstable to a distortion that this supercell can't hold."]}, "run_times": {"this_property": ["Our DFT code, r²SCAN single point (52 atoms, 18 k-points): 11 s on 16 vCPUs (AMD EPYC).", "Our DFT code, HSE06 single point with band energies (52 atoms, 12 k-points, bands at 3 k-points): 6.0 min on 32 vCPUs (AMD EPYC).", "Our DFT code, r²SCAN single point with band energies (52 atoms, 24 k-points, bands at 4 k-points): 29 s on 16 vCPUs (AMD EPYC).", "Our DFT code, r²SCAN DFPT Γ-point phonons, permittivity and Born charges with their ground state (52 atoms, 18 k-points, 32-point k-mesh for the field's response in a reduced basis): 1.8 h on 16 vCPUs (AMD EPYC).", "pydefect, finite-size charge corrections, 65 runs: 2 to 4 s each on 4 vCPUs, summing to 2.6 min.", "Its runs, timed or not, include those on the perfect crystal, and any on an element, but not those behind its hull of competing phases."]}}